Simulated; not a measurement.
{"material": "amorphous C₅₁Si₃₁H₁₈ at 2.512 g/cm³", "nominal_atomic_percent": {"C": 51.0, "H": 18.0, "Si": 31.0}, "how_its_cells_were_made": "Learned potentials (NEPs) cooled 6 melts of about 111 atoms (starting temperature 3700 to 4000 K) at 8.4 to 35 K/ps, at the stated density. Of several coolings of each, the amorphous one of lowest energy was annealed by the learned potential PET-MAD. The amorphous ones were 6 from the NEP fitted to PBEsol. VASP, in r²SCAN+rVV10 without spin, then relaxed each glass's atoms at 0 K. Springs hindered gas molecules from forming while it was hot. The density is an input. So fast a quench leaves far more dangling bonds than a real film has, and the composition may really crystallise or unmix.", "cell": "Number 4 of 6. One cell's values scatter about the glass's.", "atoms_in_the_cell": {"C": 57, "H": 20, "Si": 35}, "structure": {"method": "A learned potential's quench, last relaxed in r²SCAN+rVV10 by our DFT code.", "cubic_cell_side_angstrom": 10.372, "positions_angstrom": {"C": [[3.66, 2.31, 2.38], [3.2, 7.94, 5.55], [7.72, 5.86, 8.07], [5.77, 3.23, 1.06], [6.32, 0.41, 2.3], [3.52, 6.73, 6.17], [8.84, 0.18, 4.1], [1.17, 3.8, 2.34], [0.87, 0.99, 2.36], [8.62, 9.64, 7.21], [0.86, 9.63, 5.06], [7.56, 0.6, 1.38], [3.5, 4.53, 4.4], [8.52, 6.6, 10.35], [3.96, 2.39, 8.11], [8.93, 8.21, 2.24], [10.35, 0.21, 10.37], [7.04, 6.68, 0.64], [5.99, 6.7, 9.92], [1.98, 2.0, 10.07], [0.22, 4.53, 10.1], [3.79, 3.56, 5.31], [5.52, 2.68, 8.28], [5.96, 4.89, 4.43], [8.1, 2.8, 3.15], [10.01, 4.84, 5.86], [8.78, 7.58, 5.34], [0.11, 4.39, 7.28], [4.97, 6.45, 6.43], [6.09, 1.5, 5.18], [3.33, 8.0, 0.22], [6.0, 6.21, 5.3], [5.83, 9.28, 2.13], [0.82, 6.78, 1.36], [8.95, 5.22, 2.58], [0.97, 6.56, 4.12], [2.52, 9.82, 8.15], [8.47, 4.77, 5.59], [9.59, 3.17, 7.59], [8.8, 6.68, 8.84], [0.28, 3.87, 4.87], [1.4, 6.95, 8.29], [0.09, 0.27, 1.52], [0.58, 1.46, 9.64], [9.95, 2.17, 6.53], [3.27, 5.4, 1.28], [6.46, 5.61, 8.95], [0.17, 9.08, 9.82], [4.55, 0.47, 10.34], [1.65, 4.05, 7.37], [8.19, 3.36, 10.29], [6.11, 3.6, 7.18], [4.69, 5.01, 3.6], [0.65, 7.7, 7.15], [0.15, 2.44, 5.32], [3.7, 5.15, 8.81], [5.91, 8.16, 9.43]], "H": [[2.33, 1.41, 6.12], [5.35, 8.3, 8.5], [5.06, 8.95, 2.84], [5.33, 7.39, 6.9], [9.27, 0.36, 10.2], [8.41, 7.38, 4.33], [5.2, 0.9, 4.95], [7.58, 9.3, 7.13], [3.51, 2.06, 3.43], [6.92, 8.57, 9.26], [9.81, 1.13, 6.78], [6.03, 1.7, 8.3], [7.37, 0.23, 0.36], [4.57, 6.05, 3.28], [6.88, 5.76, 1.22], [4.1, 8.55, 5.34], [5.92, 7.04, 4.57], [8.58, 0.25, 7.68], [0.67, 1.14, 8.59], [6.45, 1.17, 6.16]], "Si": [[2.55, 7.29, 1.75], [2.54, 5.74, 7.5], [7.31, 1.2, 3.84], [6.37, 3.72, 9.76], [3.32, 0.89, 9.1], [7.94, 4.08, 7.21], [2.7, 3.5, 8.95], [9.85, 7.78, 0.62], [1.68, 4.72, 3.95], [4.97, 1.47, 1.37], [7.51, 2.53, 1.41], [9.28, 9.36, 5.44], [9.81, 2.94, 9.45], [5.22, 5.15, 7.75], [9.85, 3.66, 3.12], [4.39, 4.01, 2.03], [2.01, 2.24, 1.62], [2.82, 2.72, 6.58], [10.04, 6.7, 2.8], [0.06, 5.68, 8.69], [7.17, 8.02, 1.9], [8.96, 10.03, 2.34], [1.42, 5.04, 1.01], [5.59, 3.28, 5.47], [1.99, 8.48, 9.33], [4.86, 9.15, 0.3], [0.02, 6.67, 5.67], [8.98, 4.93, 0.66], [7.66, 6.36, 6.17], [1.94, 8.15, 4.12], [9.59, 8.4, 8.24], [0.28, 0.86, 4.21], [7.71, 4.51, 3.87], [1.8, 9.15, 6.64], [4.09, 6.28, 10.23]]}}, "density": {"method": "It's an input.", "g_per_cm3": 2.51}, "pressure": {"method": "The static pressure at that density, in r²SCAN+rVV10 by our DFT code.", "known_error": "It was within 1.5 GPa of VASP's in 19 films. It depends on the quench, and isn't a prediction of a deposited film's stress.", "gpa": 1.4}, "thermal_conductivity": {"method": "Calculated by the harmonic theory of Allen and Feldman, in r²SCAN+rVV10 without spin, by our plane-wave PAW DFT code. That relaxed the cell's atoms again at its volume, to 0.003 eV/Å, and found its force constants by perturbation theory, at 500 eV and the k-point (¼, ¼, ¼). They were interpolated to 4×4×4 wavevectors, with the long-ranged forces of the Born charges. A mode's diffusivity sums its couplings to the others by the heat flux, and we gave that sum's delta function a Gaussian's standard deviation of 2 meV, which is four spacings of the lower half of the modes. The modes have Bose–Einstein statistics, and the structure is frozen at every temperature. Anharmonicity, the long free paths of sound waves, any electrons' heat and a film's interfaces are left out.", "known_error": "It failed its check, and can read far too low. For 17 films of silicon nitride, silicon and carbon at room temperature, it gave a median 0.7 of the measured value, and 0.4 to 1.0 for eight in ten. It told them apart no better than one constant does. Hydrogenated silicon came out at a third of the measured value, and a bulk diamond-like carbon at under a tenth. Three carbon films read 0.8 to 1.5 at room temperature, and 0.4 to 0.9 at 100 K.", "cautions": ["Some of these results are doubtful; see the notes after them."], "at_300_k_w_per_m_k": 1.09, "along_x_y_and_z_at_300_k_w_per_m_k": [1.14, 1.0, 1.12], "by_temperature_w_per_m_k": {"100 K": 0.42, "150 K": 0.672, "200 K": 0.858, "250 K": 0.992, "300 K": 1.09, "400 K": 1.21, "500 K": 1.28, "600 K": 1.32}, "notes_on_the_results": {"cautions": ["In this cell, halving or doubling the Gaussian changes the value at 100 K by 22%."]}}, "dielectric_response": {"method": "Perturbation theory in r²SCAN+rVV10 by our DFT code, on a shifted 2×2×2 mesh, with the ions' part from the harmonic modes at Γ. One soft mode can dominate that part in a cell.", "known_error": "These weren't checked against measurements, and defect levels in a quenched cell's gap can inflate them. In 16 cells the electronic constant was a median 7% above that of a method in VASP, and the static one 11%.", "electronic_dielectric_constant": 7.05, "static_dielectric_constant": 9.53, "mean_born_charges_e": {"C": -1.52, "H": -0.03, "Si": 2.49}}, "run_times": ["r²SCAN+rVV10 relaxation, perturbation theory with a field and Allen–Feldman sums in our DFT code (112 atoms): 586 s on 16 vCPUs (AMD EPYC)."]}